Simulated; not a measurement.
{"material": "amorphous Fe₅₅Si₄₅", "nominal_atomic_percent": {"Fe": 55.0, "Si": 45.0}, "how_its_cells_were_made": "The learned potential PET-OMat-S 1.0 cooled 4 melts of about 100 atoms (starting temperature 1500 to 1600 K) at 17 to 18 K/ps, with its pressure corrected to DFT's, to 45% of their starting temperature, and then to 300 K in a few ps. VASP, in r²SCAN at one k-point, with collinear spin from a ferromagnetic start, then relaxed each glass's atoms and volume at 0 K. So fast a quench leaves more disorder than a real glass has, and the composition may really crystallise or unmix.", "cell": "Number 2 of 4. One cell's values scatter about the glass's.", "atoms_in_the_cell": {"Fe": 55, "Si": 45}, "structure": {"method": "A learned potential's quench, relaxed in r²SCAN by VASP.", "cubic_cell_side_angstrom": 10.539, "positions_angstrom": {"Fe": [[4.61, 4.77, 7.11], [3.87, 9.02, 5.37], [2.59, 3.36, 1.66], [9.28, 6.66, 8.13], [9.61, 6.8, 4.4], [1.65, 7.11, 8.69], [5.17, 2.55, 1.19], [4.48, 2.66, 5.43], [1.67, 2.06, 4.34], [1.48, 7.46, 0.69], [6.91, 2.27, 4.37], [3.11, 6.74, 6.59], [3.18, 0.39, 9.03], [5.56, 1.62, 9.3], [5.16, 8.11, 7.24], [7.6, 1.79, 0.26], [8.6, 0.58, 2.58], [5.63, 0.29, 4.68], [3.73, 8.34, 9.66], [9.21, 0.45, 6.91], [2.25, 3.76, 6.17], [0.42, 8.89, 7.51], [10.51, 4.21, 5.02], [8.15, 6.08, 10.23], [2.91, 5.62, 10.53], [7.6, 7.34, 6.41], [8.09, 4.43, 4.41], [0.09, 9.45, 1.41], [7.32, 5.13, 1.88], [9.82, 2.27, 8.97], [1.36, 1.05, 10.53], [5.78, 4.54, 3.67], [6.61, 3.42, 8.2], [0.16, 5.44, 9.73], [5.6, 8.89, 0.73], [0.18, 2.76, 2.44], [9.19, 3.92, 0.64], [1.71, 6.18, 4.63], [9.69, 10.28, 9.64], [0.11, 4.36, 7.55], [2.19, 9.83, 3.63], [0.71, 0.0, 5.63], [6.77, 7.9, 9.17], [4.55, 4.12, 9.5], [6.8, 9.28, 2.84], [9.69, 6.77, 1.52], [8.55, 2.95, 6.7], [5.62, 6.33, 0.08], [5.52, 6.42, 5.43], [5.46, 6.89, 2.65], [2.85, 9.62, 1.21], [6.95, 9.79, 6.9], [4.53, 0.3, 7.03], [9.42, 1.95, 4.6], [1.73, 2.68, 8.49]], "Si": [[7.95, 0.06, 4.76], [6.41, 1.6, 6.57], [4.21, 2.73, 3.22], [1.79, 4.26, 3.56], [9.41, 8.74, 5.71], [6.18, 8.61, 4.97], [4.5, 9.25, 2.95], [6.3, 0.99, 2.39], [4.6, 4.8, 1.57], [3.92, 2.49, 7.71], [7.39, 6.68, 3.89], [9.79, 1.4, 0.79], [6.43, 4.03, 5.94], [2.81, 9.16, 7.5], [0.16, 0.36, 3.38], [3.74, 7.39, 1.29], [8.66, 8.9, 8.11], [3.64, 7.16, 4.03], [8.86, 5.37, 6.29], [0.94, 7.63, 2.99], [3.34, 2.36, 10.27], [1.46, 9.34, 9.78], [8.23, 2.89, 2.51], [0.87, 3.28, 0.02], [4.27, 6.37, 8.72], [3.79, 4.92, 4.9], [4.6, 0.42, 0.53], [3.31, 0.74, 5.14], [9.01, 8.61, 3.02], [9.68, 4.94, 2.88], [0.55, 6.44, 6.53], [1.6, 8.36, 5.37], [2.2, 1.1, 2.14], [6.66, 3.96, 10.51], [8.67, 4.33, 8.78], [0.91, 0.55, 8.12], [2.41, 4.86, 8.29], [9.98, 7.9, 10.0], [0.42, 2.25, 6.46], [6.64, 5.85, 8.0], [1.06, 5.22, 1.4], [7.36, 7.49, 1.37], [7.84, 10.01, 0.66], [5.49, 9.86, 8.97], [7.73, 1.06, 8.59]]}}, "density": {"method": "The volume that VASP's r²SCAN gave after the learned potential's quench.", "known_error": "Against 31 measured amorphous metals it was 3% high on average, and its root-mean-square error in a change was 9%.", "g_per_cm3": 6.15}}